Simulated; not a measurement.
{"formula": "Tl2Pb2OsO6", "space_group": "C2/m", "property": "band gap", "method": {"name": "HSE06, without phonons or spin–orbit coupling", "program": "dft", "known_error": "In our tests HSE06 and r²SCAN disagreed on which magnets are half-metals, as on Co₂MnSi and Co₂FeSi, and we have no test of one spin's gap against measurement."}, "notes": ["HSE06 exaggerates a metal's splitting of the spins, and can make a half-metal of one that really has no such gap, or no moments.", "The calculation keeps the crystal's symmetry, so it could miss a gap that needs orbitals or charges to order, or atoms to pair.", "Spin–orbit coupling, which is left out, can open a gap in a partly filled 4d or 5d shell.", "The remaining notes are on the crystal's structure and ground state.", "Without a U, r²SCAN can turn an insulating oxide or halide with moments into a metal.", "The magnetic orders were compared without spin–orbit coupling, which is strong on Os, and can change which is lowest.", "r²SCAN can give a metal moments that are too large, or that the real one lacks, and can choose the wrong order."], "values": {"band_gap_eV": 0.0, "gap_of_one_spin_eV": 1.72}, "structure": {"cell": {"a": 6.409, "b": 10.081, "c": 6.385, "beta": 103.62}, "sites": [["Tl", "4g", 0, 0.1714, 0], ["Pb", "4h", 0, 0.3361, 0.5], ["Os", "2c", 0, 0, 0.5], ["O", "4i", 0.1694, 0, 0.2857], ["O", "8j", 0.1795, 0.1412, 0.6554]], "relaxed_in": "r²SCAN", "starting_structure": "a calculated one from the Alexandria database"}, "ground_state": {"method": "r²SCAN", "program": "dft", "energy_above_hull_meV_per_atom": 75, "band_gap_eV": 0.0, "band_gap_with_spin_orbit_eV": 0.0, "magnetic_order": "ferromagnetic"}, "notes_on_the_results": {"notes": ["The valence and conduction bands overlap, by at least 0.33 eV.", "It is a half-metal in HSE06: the minority spin has a gap of 1.72 eV, with the Fermi level about 0.9 eV above the gap's lower edge.", "In r²SCAN it is a half-metal too."]}, "run_times": {"this_property": ["HSE06 single point with band energies, 2 runs (11 atoms, 84 k-points, bands at 13 k-points, spin-polarised): 71 s to 1.9 min each on 16 vCPUs (Intel Xeon).", "PBEsol+U single point, 6 runs (11 atoms, 18 k-points, spin-polarised): 9 to 13 s each on 4 vCPUs (Intel Xeon), summing to 65 s.", "PBEsol+U search for the lowest filling of the orbitals (11 atoms, 18 k-points, spin-polarised, light settings): 45 s on 4 vCPUs (Intel Xeon).", "Together these used 57 vCPU-minutes."]}}